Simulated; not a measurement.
{"formula": "C9H3Co2FO6", "space_group": "C2/c", "property": "Bader charges", "method": {"name": "r²SCAN+rVV10, with Bader's analysis of the density", "program": "our DFT code", "known_error": "In our tests on over 100 crystals, our DFT code's and VASP's mean charges of an element differed by 0.01 e in the median, and by about 0.3 e at most, in perchlorates, where our DFT code's match a calculation with all the electrons."}, "notes": ["Sites are numbered by element in the order of the structure's list, and are given only where an element's atoms differ by 0.05 e or more.", "A Bader charge is not an oxidation state: in a salt it's usually smaller, and in an alloy it also counts how the atoms share the space.", "Our own script averages the atoms' charges, and gives any maximum of the density on a bond between two like atoms of a non-metal or metalloid to those atoms.", "The remaining notes are on the crystal's structure and ground state.", "Without a U, the gap in r²SCAN+rVV10 of a compound with moments on an open d shell can be several times too narrow.", "r²SCAN+rVV10 can choose the wrong magnetic order, or give one to a crystal that really has none."], "structure": {"cell": {"a": 10.492, "b": 18.817, "c": 5.024, "beta": 114.93}, "sites": [["Co", "8f", 0.1499, 0.0529, 0.1216], ["H", "4e", 0, 0.5384, 0.25], ["H", "8f", 0.1587, 0.2641, 0.1926], ["C", "4e", 0, 0.596, 0.25], ["C", "4e", 0, 0.7432, 0.25], ["C", "4e", 0, 0.8225, 0.25], ["C", "8f", 0.09, 0.2935, 1], ["C", "8f", 0.0937, 0.3673, 0.9946], ["C", "8f", 0.1968, 0.4098, 0.2409], ["O", "8f", 0.0717, 0.1471, 0.9903], ["O", "8f", 0.222, 0.3958, 0.4999], ["O", "8f", 0.2463, 0.0386, 0.8391], ["F", "4e", 0, 0.0109, 0.25]], "relaxed_in": "r²SCAN+rVV10", "starting_structure": "a measured one from the Crystallography Open Database"}, "values": {"mean_charges_e": {"Co": 1.48, "H": 0.1, "C": 0.57, "O": -1.26, "F": -0.79}, "charges_of_unlike_sites_e": {"C1": 0.0, "C2": 0.0, "C3": 1.72, "C4": 0.0, "C5": 0.0, "C6": 1.69}, "mean_basin_volumes_Å3": {"Co": 9.4, "H": 7.0, "C": 8.8, "O": 15.0, "F": 11.7}}, "ground_state": {"method": "r²SCAN+rVV10", "program": "our DFT code", "energy_above_hull_meV_per_atom": 171, "magnetic_order": "antiferromagnetic"}, "run_times": {"this_property": ["Our DFT code, r²SCAN+rVV10 single point with Bader charges (42 atoms, 96 k-points, spin-polarised): 3.7 min on 16 vCPUs (AMD EPYC)."]}}